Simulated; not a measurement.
{"series": "On α-AlF₃(01-12) with one added AlF₃ unit, a compound of Al hands one CH₃ to one Al atom, and leaves with one of the surface's halogen atoms", "what_changes": "the ligands that stay", "about": "These values are gathered from the members' own records, and the series may have further members that aren't given here. A pair of members is compared in the methods that have both. The methods disagree on it if two put it in opposite orders, each by more than any stated margin, and it's otherwise too close to tell if one is within that margin. Signs are counted likewise. A percentage is null where the mean size is within the margin. Agreement between methods doesn't show that they're right.", "quantities": [{"quantity": "the barrier from the lowest earlier minimum on the surface to the saddle, in eV", "methods_and_checks": ["A model of a step in thermal atomic layer etching. Materials and reagents are varied systematically, so this pair needn't be a known or workable etch. A star marks what is bound to the surface. Each gas is the one written molecule, though some would condense or form dimers, as those of Al and Ga do strongly. Plane-wave PAW DFT on slabs in the DFT code, with no zero-point terms. A learned potential proposed the structures, r²SCAN+rVV10 converged them, and any other method is a single point on those. This sort missed our check against the temperatures at which chlorosilanes begin to exchange Cl for F on fluoride powders, which tests only an order. Over 14 cases, the path's highest point over the free reagent in r²SCAN+rVV10 put 16 of 22 like pairs (73%) in the measured order, where the mark was 75% and chance gives 50%. No other reagent or sort of surface was tested. Si(CH₃)₄, which doesn't react, lay above SiCl₄ on 5 of the 5 fluorides that have both values, where the mark was 5 of 6. No single step's measured barrier was found. RPBE has no dispersion term, so can put a state that dispersion binds, as it does a large adsorbed molecule, far too high. The methods' agreement is therefore also counted without it. A search with twice the effort and another seed led DFT to a highest saddle or a product over 0.1 eV lower in 8 of 28 repeated cases (by up to 1.19 eV), and to another sort of outcome in 3. On bare oxides alone, it found a lower one in 4 of 7. "], "members": [{"member": "Al(CH₃)₃", "note": "F* + Al(CH₃)₃ → CH₃* + AlF(CH₃)₂. Al goes to a terminal F of the same Al atom. The Al–F bond is already made at the path's start, and its forming may have a barrier. The barrier counts from a state in which one of the gas's ligands is also bonded to another metal atom than the reacting one, and so includes its release from there. In r²SCAN+rVV10 this path's own products lie 0.1 eV above the saddle. No path was converged up to one of its minima, so a higher saddle may lie there. Its own record lists a doubt. It counts from the gas bound at another site.", "r²SCAN+rVV10": 1.54, "HSE06-D3(BJ)": 1.49, "rev-vdW-DF2": 1.38, "RPBE": 0.86, "ωB97M-V": 1.52}, {"member": "AlCl(CH₃)₂", "note": "F* + AlCl(CH₃)₂ → CH₃* + AlFCl(CH₃). Al goes to a terminal F of the same Al atom. The Al–F bond is already made at the path's start, and its forming may have a barrier. In r²SCAN+rVV10 this path's own products lie 0.2 eV above the saddle. No path was converged up to one of its minima, so a higher saddle may lie there. Its own record lists a doubt. It counts from the gas bound at another site.", "r²SCAN+rVV10": 1.92, "HSE06-D3(BJ)": 1.91, "rev-vdW-DF2": 1.81, "RPBE": 1.35, "ωB97M-V": 1.92}], "agreement": {"margin": 0.03, "all methods but RPBE": {"on_each_member's_sign": {"agree": 2, "disagree": 0}, "on_each_pair's_order": {"agree": 1, "disagree": 0}}, "all methods": {"on_each_member's_sign": {"agree": 2, "disagree": 0}, "on_each_pair's_order": {"agree": 1, "disagree": 0}}, "HSE06-D3(BJ) against r²SCAN+rVV10": {"on_each_member's_sign": {"agree": 2, "disagree": 0}, "on_each_pair's_order": {"agree": 1, "disagree": 0}, "mean_difference": -0.03, "mean_absolute_difference_as_percent_of_the_mean_size": 1.7, "mean_absolute_difference_in_changes_between_members_as_percent_of_their_mean_size": 10.5}, "rev-vdW-DF2 against r²SCAN+rVV10": {"on_each_member's_sign": {"agree": 2, "disagree": 0}, "on_each_pair's_order": {"agree": 1, "disagree": 0}, "mean_difference": -0.135, "mean_absolute_difference_as_percent_of_the_mean_size": 7.8, "mean_absolute_difference_in_changes_between_members_as_percent_of_their_mean_size": 13.2}, "ωB97M-V against r²SCAN+rVV10": {"on_each_member's_sign": {"agree": 2, "disagree": 0}, "on_each_pair's_order": {"agree": 1, "disagree": 0}, "mean_difference": -0.01, "mean_absolute_difference_as_percent_of_the_mean_size": 0.6, "mean_absolute_difference_in_changes_between_members_as_percent_of_their_mean_size": 5.3}, "RPBE against r²SCAN+rVV10": {"on_each_member's_sign": {"agree": 2, "disagree": 0}, "on_each_pair's_order": {"agree": 1, "disagree": 0}, "mean_difference": -0.625, "mean_absolute_difference_as_percent_of_the_mean_size": 36.1, "mean_absolute_difference_in_changes_between_members_as_percent_of_their_mean_size": 28.9}}}, {"quantity": "the largest rise on the whole way from the reactants to the products, any desorption included, in eV", "methods_and_checks": ["A model of a step in thermal atomic layer etching. Materials and reagents are varied systematically, so this pair needn't be a known or workable etch. A star marks what is bound to the surface. Each gas is the one written molecule, though some would condense or form dimers, as those of Al and Ga do strongly. Plane-wave PAW DFT on slabs in the DFT code, with no zero-point terms. A learned potential proposed the structures, r²SCAN+rVV10 converged them, and any other method is a single point on those. This sort missed our check against the temperatures at which chlorosilanes begin to exchange Cl for F on fluoride powders, which tests only an order. Over 14 cases, the path's highest point over the free reagent in r²SCAN+rVV10 put 16 of 22 like pairs (73%) in the measured order, where the mark was 75% and chance gives 50%. No other reagent or sort of surface was tested. Si(CH₃)₄, which doesn't react, lay above SiCl₄ on 5 of the 5 fluorides that have both values, where the mark was 5 of 6. No single step's measured barrier was found. RPBE has no dispersion term, so can put a state that dispersion binds, as it does a large adsorbed molecule, far too high. The methods' agreement is therefore also counted without it. A search with twice the effort and another seed led DFT to a highest saddle or a product over 0.1 eV lower in 8 of 28 repeated cases (by up to 1.19 eV), and to another sort of outcome in 3. On bare oxides alone, it found a lower one in 4 of 7. "], "members": [{"member": "Al(CH₃)₃", "note": "F* + Al(CH₃)₃ → CH₃* + AlF(CH₃)₂. Al goes to a terminal F of the same Al atom. The Al–F bond is already made at the path's start, and its forming may have a barrier. The barrier counts from a state in which one of the gas's ligands is also bonded to another metal atom than the reacting one, and so includes its release from there. In r²SCAN+rVV10 this path's own products lie 0.1 eV above the saddle. No path was converged up to one of its minima, so a higher saddle may lie there. In r²SCAN+rVV10 it is the leaving molecule's desorption (with any later settling of the surface), after the exchange, from the most strongly bound state that a separate search found, into which no path was calculated. Along the path alone it's 2.17 eV. Its own record lists a doubt.", "r²SCAN+rVV10": 2.9, "HSE06-D3(BJ)": 2.74, "rev-vdW-DF2": 2.51, "RPBE": 1.61, "ωB97M-V": 2.81}, {"member": "AlCl(CH₃)₂", "note": "F* + AlCl(CH₃)₂ → CH₃* + AlFCl(CH₃). Al goes to a terminal F of the same Al atom. The Al–F bond is already made at the path's start, and its forming may have a barrier. In r²SCAN+rVV10 this path's own products lie 0.2 eV above the saddle. No path was converged up to one of its minima, so a higher saddle may lie there. In r²SCAN+rVV10 it is the leaving molecule's desorption (with any later settling of the surface), after the exchange, from the most strongly bound state that a separate search found, into which no path was calculated. Along the path alone it's 2.12 eV. Its own record lists a doubt.", "r²SCAN+rVV10": 2.92, "HSE06-D3(BJ)": 2.77, "rev-vdW-DF2": 2.51, "RPBE": 1.64, "ωB97M-V": 2.82}], "agreement": {"margin": 0.03, "all methods but RPBE": {"on_each_member's_sign": {"agree": 2, "disagree": 0}, "on_each_pair's_order": {"agree": 0, "disagree": 0, "too_close_to_tell": 1}}, "all methods": {"on_each_member's_sign": {"agree": 2, "disagree": 0}, "on_each_pair's_order": {"agree": 0, "disagree": 0, "too_close_to_tell": 1}}, "HSE06-D3(BJ) against r²SCAN+rVV10": {"on_each_member's_sign": {"agree": 2, "disagree": 0}, "on_each_pair's_order": {"agree": 0, "disagree": 0, "too_close_to_tell": 1}, "mean_difference": -0.155, "mean_absolute_difference_as_percent_of_the_mean_size": 5.3, "mean_absolute_difference_in_changes_between_members_as_percent_of_their_mean_size": null}, "rev-vdW-DF2 against r²SCAN+rVV10": {"on_each_member's_sign": {"agree": 2, "disagree": 0}, "on_each_pair's_order": {"agree": 0, "disagree": 0, "too_close_to_tell": 1}, "mean_difference": -0.4, "mean_absolute_difference_as_percent_of_the_mean_size": 13.7, "mean_absolute_difference_in_changes_between_members_as_percent_of_their_mean_size": null}, "ωB97M-V against r²SCAN+rVV10": {"on_each_member's_sign": {"agree": 2, "disagree": 0}, "on_each_pair's_order": {"agree": 0, "disagree": 0, "too_close_to_tell": 1}, "mean_difference": -0.095, "mean_absolute_difference_as_percent_of_the_mean_size": 3.3, "mean_absolute_difference_in_changes_between_members_as_percent_of_their_mean_size": null}, "RPBE against r²SCAN+rVV10": {"on_each_member's_sign": {"agree": 2, "disagree": 0}, "on_each_pair's_order": {"agree": 0, "disagree": 0, "too_close_to_tell": 1}, "mean_difference": -1.28, "mean_absolute_difference_as_percent_of_the_mean_size": 44.2, "mean_absolute_difference_in_changes_between_members_as_percent_of_their_mean_size": null}}}, {"quantity": "the saddle's energy from the gas, in eV", "methods_and_checks": ["A model of a step in thermal atomic layer etching. Materials and reagents are varied systematically, so this pair needn't be a known or workable etch. A star marks what is bound to the surface. Each gas is the one written molecule, though some would condense or form dimers, as those of Al and Ga do strongly. Plane-wave PAW DFT on slabs in the DFT code, with no zero-point terms. A learned potential proposed the structures, r²SCAN+rVV10 converged them, and any other method is a single point on those. This sort missed our check against the temperatures at which chlorosilanes begin to exchange Cl for F on fluoride powders, which tests only an order. Over 14 cases, the path's highest point over the free reagent in r²SCAN+rVV10 put 16 of 22 like pairs (73%) in the measured order, where the mark was 75% and chance gives 50%. No other reagent or sort of surface was tested. Si(CH₃)₄, which doesn't react, lay above SiCl₄ on 5 of the 5 fluorides that have both values, where the mark was 5 of 6. No single step's measured barrier was found. RPBE has no dispersion term, so can put a state that dispersion binds, as it does a large adsorbed molecule, far too high. The methods' agreement is therefore also counted without it. A search with twice the effort and another seed led DFT to a highest saddle or a product over 0.1 eV lower in 8 of 28 repeated cases (by up to 1.19 eV), and to another sort of outcome in 3. On bare oxides alone, it found a lower one in 4 of 7. "], "members": [{"member": "Al(CH₃)₃", "note": "F* + Al(CH₃)₃ → CH₃* + AlF(CH₃)₂. Al goes to a terminal F of the same Al atom. The Al–F bond is already made at the path's start, and its forming may have a barrier. The barrier counts from a state in which one of the gas's ligands is also bonded to another metal atom than the reacting one, and so includes its release from there. In r²SCAN+rVV10 this path's own products lie 0.1 eV above the saddle. No path was converged up to one of its minima, so a higher saddle may lie there. Its own record lists a doubt.", "r²SCAN+rVV10": -0.42, "HSE06-D3(BJ)": -0.35, "rev-vdW-DF2": -0.24, "RPBE": 0.28, "ωB97M-V": -0.37}, {"member": "AlCl(CH₃)₂", "note": "F* + AlCl(CH₃)₂ → CH₃* + AlFCl(CH₃). Al goes to a terminal F of the same Al atom. The Al–F bond is already made at the path's start, and its forming may have a barrier. In r²SCAN+rVV10 this path's own products lie 0.2 eV above the saddle. No path was converged up to one of its minima, so a higher saddle may lie there. Its own record lists a doubt.", "r²SCAN+rVV10": -0.35, "HSE06-D3(BJ)": -0.28, "rev-vdW-DF2": -0.15, "RPBE": 0.32, "ωB97M-V": -0.29}], "agreement": {"margin": 0.03, "all methods but RPBE": {"on_each_member's_sign": {"agree": 2, "disagree": 0}, "on_each_pair's_order": {"agree": 1, "disagree": 0}}, "all methods": {"on_each_member's_sign": {"agree": 0, "disagree": 2}, "on_each_pair's_order": {"agree": 1, "disagree": 0}}, "HSE06-D3(BJ) against r²SCAN+rVV10": {"on_each_member's_sign": {"agree": 2, "disagree": 0}, "on_each_pair's_order": {"agree": 1, "disagree": 0}, "mean_difference": 0.07, "mean_absolute_difference_as_percent_of_the_mean_size": 18.2, "mean_absolute_difference_in_changes_between_members_as_percent_of_their_mean_size": 0.0}, "rev-vdW-DF2 against r²SCAN+rVV10": {"on_each_member's_sign": {"agree": 2, "disagree": 0}, "on_each_pair's_order": {"agree": 1, "disagree": 0}, "mean_difference": 0.19, "mean_absolute_difference_as_percent_of_the_mean_size": 49.4, "mean_absolute_difference_in_changes_between_members_as_percent_of_their_mean_size": 28.6}, "ωB97M-V against r²SCAN+rVV10": {"on_each_member's_sign": {"agree": 2, "disagree": 0}, "on_each_pair's_order": {"agree": 1, "disagree": 0}, "mean_difference": 0.055, "mean_absolute_difference_as_percent_of_the_mean_size": 14.3, "mean_absolute_difference_in_changes_between_members_as_percent_of_their_mean_size": 14.3}, "RPBE against r²SCAN+rVV10": {"on_each_member's_sign": {"agree": 0, "disagree": 2}, "on_each_pair's_order": {"agree": 1, "disagree": 0}, "mean_difference": 0.685, "mean_absolute_difference_as_percent_of_the_mean_size": 177.9, "mean_absolute_difference_in_changes_between_members_as_percent_of_their_mean_size": 42.9}}}, {"quantity": "the adsorption energy, in eV", "methods_and_checks": ["A model of a step in thermal atomic layer etching. Materials and reagents are varied systematically, so this pair needn't be a known or workable etch. A star marks what is bound to the surface. Each gas is the one written molecule, though some would condense or form dimers, as those of Al and Ga do strongly. Plane-wave PAW DFT on slabs in the DFT code, with no zero-point terms. A learned potential proposed the structures, r²SCAN+rVV10 converged them, and any other method is a single point on those. This sort missed our check against the temperatures at which chlorosilanes begin to exchange Cl for F on fluoride powders, which tests only an order. Over 14 cases, the path's highest point over the free reagent in r²SCAN+rVV10 put 16 of 22 like pairs (73%) in the measured order, where the mark was 75% and chance gives 50%. No other reagent or sort of surface was tested. Si(CH₃)₄, which doesn't react, lay above SiCl₄ on 5 of the 5 fluorides that have both values, where the mark was 5 of 6. No single step's measured barrier was found. RPBE has no dispersion term, so can put a state that dispersion binds, as it does a large adsorbed molecule, far too high. The methods' agreement is therefore also counted without it. A search with twice the effort and another seed led DFT to a highest saddle or a product over 0.1 eV lower in 8 of 28 repeated cases (by up to 1.19 eV), and to another sort of outcome in 3. On bare oxides alone, it found a lower one in 4 of 7. "], "members": [{"member": "Al(CH₃)₃", "note": "F* + Al(CH₃)₃ → CH₃* + AlF(CH₃)₂. The gas is bound as an adduct, by its Al to the surface's F. Its own record lists a doubt.", "r²SCAN+rVV10": -1.96, "HSE06-D3(BJ)": -1.84, "rev-vdW-DF2": -1.62, "RPBE": -0.58, "ωB97M-V": -1.88}, {"member": "AlCl(CH₃)₂", "note": "F* + AlCl(CH₃)₂ → CH₃* + AlFCl(CH₃). The gas is bound as an adduct, by its Al to the surface's F. Its own record lists a doubt.", "r²SCAN+rVV10": -2.27, "HSE06-D3(BJ)": -2.19, "rev-vdW-DF2": -1.96, "RPBE": -1.02, "ωB97M-V": -2.21}], "agreement": {"margin": 0.03, "all methods but RPBE": {"on_each_member's_sign": {"agree": 2, "disagree": 0}, "on_each_pair's_order": {"agree": 1, "disagree": 0}}, "all methods": {"on_each_member's_sign": {"agree": 2, "disagree": 0}, "on_each_pair's_order": {"agree": 1, "disagree": 0}}, "HSE06-D3(BJ) against r²SCAN+rVV10": {"on_each_member's_sign": {"agree": 2, "disagree": 0}, "on_each_pair's_order": {"agree": 1, "disagree": 0}, "mean_difference": 0.1, "mean_absolute_difference_as_percent_of_the_mean_size": 4.7, "mean_absolute_difference_in_changes_between_members_as_percent_of_their_mean_size": 12.9}, "rev-vdW-DF2 against r²SCAN+rVV10": {"on_each_member's_sign": {"agree": 2, "disagree": 0}, "on_each_pair's_order": {"agree": 1, "disagree": 0}, "mean_difference": 0.325, "mean_absolute_difference_as_percent_of_the_mean_size": 15.4, "mean_absolute_difference_in_changes_between_members_as_percent_of_their_mean_size": 9.7}, "ωB97M-V against r²SCAN+rVV10": {"on_each_member's_sign": {"agree": 2, "disagree": 0}, "on_each_pair's_order": {"agree": 1, "disagree": 0}, "mean_difference": 0.07, "mean_absolute_difference_as_percent_of_the_mean_size": 3.3, "mean_absolute_difference_in_changes_between_members_as_percent_of_their_mean_size": 6.5}, "RPBE against r²SCAN+rVV10": {"on_each_member's_sign": {"agree": 2, "disagree": 0}, "on_each_pair's_order": {"agree": 1, "disagree": 0}, "mean_difference": 1.31, "mean_absolute_difference_as_percent_of_the_mean_size": 62.2, "mean_absolute_difference_in_changes_between_members_as_percent_of_their_mean_size": 41.9}}}, {"quantity": "the reaction energy, in eV", "methods_and_checks": ["A model of a step in thermal atomic layer etching. Materials and reagents are varied systematically, so this pair needn't be a known or workable etch. A star marks what is bound to the surface. Each gas is the one written molecule, though some would condense or form dimers, as those of Al and Ga do strongly. Plane-wave PAW DFT on slabs in the DFT code, with no zero-point terms. A learned potential proposed the structures, r²SCAN+rVV10 converged them, and any other method is a single point on those. This sort missed our check against the temperatures at which chlorosilanes begin to exchange Cl for F on fluoride powders, which tests only an order. Over 14 cases, the path's highest point over the free reagent in r²SCAN+rVV10 put 16 of 22 like pairs (73%) in the measured order, where the mark was 75% and chance gives 50%. No other reagent or sort of surface was tested. Si(CH₃)₄, which doesn't react, lay above SiCl₄ on 5 of the 5 fluorides that have both values, where the mark was 5 of 6. No single step's measured barrier was found. RPBE has no dispersion term, so can put a state that dispersion binds, as it does a large adsorbed molecule, far too high. The methods' agreement is therefore also counted without it. A search with twice the effort and another seed led DFT to a highest saddle or a product over 0.1 eV lower in 8 of 28 repeated cases (by up to 1.19 eV), and to another sort of outcome in 3. On bare oxides alone, it found a lower one in 4 of 7. "], "members": [{"member": "Al(CH₃)₃", "note": "F* + Al(CH₃)₃ → CH₃* + AlF(CH₃)₂. Its own record lists a doubt.", "r²SCAN+rVV10": -0.31, "HSE06-D3(BJ)": -0.33, "rev-vdW-DF2": -0.38, "RPBE": -0.36, "ωB97M-V": -0.35}, {"member": "AlCl(CH₃)₂", "note": "F* + AlCl(CH₃)₂ → CH₃* + AlFCl(CH₃). Its own record lists a doubt.", "r²SCAN+rVV10": -0.15, "HSE06-D3(BJ)": -0.17, "rev-vdW-DF2": -0.21, "RPBE": -0.19, "ωB97M-V": -0.18}], "agreement": {"margin": 0.03, "all methods but RPBE": {"on_each_member's_sign": {"agree": 2, "disagree": 0}, "on_each_pair's_order": {"agree": 1, "disagree": 0}}, "all methods": {"on_each_member's_sign": {"agree": 2, "disagree": 0}, "on_each_pair's_order": {"agree": 1, "disagree": 0}}, "HSE06-D3(BJ) against r²SCAN+rVV10": {"on_each_member's_sign": {"agree": 2, "disagree": 0}, "on_each_pair's_order": {"agree": 1, "disagree": 0}, "mean_difference": -0.02, "mean_absolute_difference_as_percent_of_the_mean_size": 8.7, "mean_absolute_difference_in_changes_between_members_as_percent_of_their_mean_size": 0.0}, "rev-vdW-DF2 against r²SCAN+rVV10": {"on_each_member's_sign": {"agree": 2, "disagree": 0}, "on_each_pair's_order": {"agree": 1, "disagree": 0}, "mean_difference": -0.065, "mean_absolute_difference_as_percent_of_the_mean_size": 28.3, "mean_absolute_difference_in_changes_between_members_as_percent_of_their_mean_size": 6.3}, "ωB97M-V against r²SCAN+rVV10": {"on_each_member's_sign": {"agree": 2, "disagree": 0}, "on_each_pair's_order": {"agree": 1, "disagree": 0}, "mean_difference": -0.035, "mean_absolute_difference_as_percent_of_the_mean_size": 15.2, "mean_absolute_difference_in_changes_between_members_as_percent_of_their_mean_size": 6.2}, "RPBE against r²SCAN+rVV10": {"on_each_member's_sign": {"agree": 2, "disagree": 0}, "on_each_pair's_order": {"agree": 1, "disagree": 0}, "mean_difference": -0.045, "mean_absolute_difference_as_percent_of_the_mean_size": 19.6, "mean_absolute_difference_in_changes_between_members_as_percent_of_their_mean_size": 6.2}}}]}